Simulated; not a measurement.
{"material": "amorphous Pr₂Zr₂O₇ on 4H-SiC", "family": "amorphous insulators on GaN and silicon carbide", "design": {"channel": "4H-SiC", "host": "Zr", "guest": "Pr", "share": 0.5, "nitrogen": 0}, "what": "one cell of amorphous Pr₂Zr₂O₇", "formula": "Pr18Zr18O63", "method": "Quenched from the melt with the learned potential PET-MAD, which also gave the vibrations, and relaxed with its cell in r²SCAN (our DFT code). The gap with vibrations is from one snapshot, so its difference from the gap at rest is noisy. A gap is at Γ. It passes over one filled level for every 20 anions, and up to as many empty ones that are spread over fewer than ten atoms. The optical permittivity is from r²SCAN in VASP.", "check_against_measurements": {"summary": "Barriers for holes were compared with 18 photoemission values from three groups, mostly of simple oxides on GaN. A change of insulator within one group's values was 0.63 eV off, against 1.03 eV for predicting no change, but among the metal oxides alone it was hardly better than predicting no change. Barriers for electrons failed the same check (1.6 eV off, no better than no change), and oxynitrides, the interface's own dipole and the other properties are unchecked.", "properties": {"barrier for holes": {"bar": "missed, with an error in a change of 0.63 eV, where 0.5 was allowed and predicting no change gives 1.03", "least_change_taken_as_resolved": "0.65 eV"}}, "failed": {"barrier for electrons": "an error in a change of 1.63 eV, against a bar of 0.50 and 1.60 for predicting no change"}}, "known_limit": "Against 12 measured cases on GaN and SiC, ten of this method's conduction edges were within about 0.8 eV, as often high as low. MgO's was about 3 eV too low, and that of an oxide of Al and Ti 1.5 eV too high. So a change in the barrier for electrons between insulators was no better than predicting none. Where our DFT code holds a lanthanide's 4f shell in the core, it uses pslibrary's PAW files with an added f projector. That projector was set by agreement with VASP, so a repeat in VASP isn't wholly independent.", "caveats": ["The learned potential treated Pr as La. DFT has Pr with its 4f shell in the core, so the edges leave out any 4f levels.", "By our own rule, a cell is partly crystallised if its cations' strongest Bragg peak is over half a perfect crystal's. Glassy ones have 0.15 to 0.4 of it, and some lie between.", "The hybrid's gaps of these glasses can miss those of real films by about 2 eV either way. Silica's is 9.9 eV against a measured 8.9 (Afanas'ev and Stesmans, 2000), and MgO's barriers on GaN are 2.3 eV for holes and 0.1 for electrons, against a measured 1.2 and 2.8 (Supardan and colleagues, 2019)."], "quench_ps": 14.4, "partly_crystallised": true, "density_g_cm3": 5.927, "optical_permittivity_zz": 4.213, "gap_ev": {"r2scan": 4.269, "hse06": 5.304, "dielectric_dependent_pbe0": 5.944, "dielectric_dependent_pbe0_with_vibrations": 5.561}, "cations": {"Pr": {"anions_around": 7.0, "median_bond_angstrom": 2.473}, "Zr": {"anions_around": 6.167, "median_bond_angstrom": 2.11}}, "largest_force_left_ev_angstrom": 0.028, "structure_from_learned_potential": {"lattice_angstrom": [[11.377, 0.0, 0.0], [0.0, 11.377, 0.0], [0.0, 0.0, 11.377]], "sites_fractional": [["Pr", 0.5681, 0.7383, 0.8025], ["Pr", 0.8229, 0.8949, 0.3144], ["Pr", 0.1222, 0.4576, 0.219], ["Zr", 0.3031, 0.9226, 0.9019], ["Zr", 0.2205, 0.2122, 0.9441], ["O", 0.954, 0.4716, 0.3789], ["O", 0.4746, 0.3603, 0.4595], ["Pr", 0.5823, 0.0856, 0.7775], ["O", 0.2223, 0.6081, 0.3674], ["O", 0.279, 0.0497, 0.039], ["O", 0.9296, 0.2885, 0.7848], ["O", 0.3593, 0.4584, 0.2532], ["O", 0.7685, 0.4308, 0.656], ["Pr", 0.5747, 0.119, 0.4485], ["O", 0.5431, 0.1513, 0.9583], ["O", 0.9636, 0.5839, 0.1527], ["O", 0.4695, 0.6123, 0.3867], ["O", 0.5364, 0.5022, 0.8718], ["Zr", 0.8259, 0.2564, 0.64], ["O", 0.0277, 0.2687, 0.3038], ["Zr", 0.8153, 0.9257, 0.6105], ["O", 0.0252, 0.4346, 0.6173], ["Pr", 0.8786, 0.5836, 0.5888], ["O", 0.2193, 0.3561, 0.4169], ["Zr", 0.3386, 0.4839, 0.4401], ["O", 0.2292, 0.6147, 0.1217], ["Zr", 0.2635, 0.6485, 0.6827], ["Zr", 0.0533, 0.7408, 0.821], ["O", 0.5225, 0.874, 0.523], ["O", 0.2591, 0.0892, 0.809], ["O", 0.4836, 0.6277, 0.1252], ["O", 0.089, 0.6868, 0.6329], ["O", 0.7177, 0.5581, 0.4225], ["O", 0.8816, 0.2629, 0.4754], ["O", 0.1638, 0.5806, 0.833], ["Zr", 0.0565, 0.3223, 0.4805], ["Zr", 0.3679, 0.9172, 0.6126], ["O", 0.956, 0.9357, 0.1652], ["O", 0.7014, 0.9007, 0.7589], ["O", 0.1173, 0.2042, 0.5907], ["Zr", 0.5951, 0.7194, 0.475], ["O", 0.5782, 0.6376, 0.6247], ["O", 0.1916, 0.3297, 0.8125], ["O", 0.9815, 0.412, 0.9694], ["Pr", 0.3621, 0.2578, 0.2072], ["Pr", 0.0706, 0.7631, 0.1315], ["Zr", 0.8855, 0.2447, 0.9544], ["O", 0.6874, 0.2482, 0.3189], ["Pr", 0.3417, 0.5466, 0.9635], ["O", 0.4327, 0.8702, 0.0333], ["O", 0.6948, 0.9302, 0.1323], ["Pr", 0.5827, 0.461, 0.2769], ["O", 0.7639, 0.7716, 0.5182], ["O", 0.714, 0.7163, 0.2436], ["O", 0.4452, 0.9188, 0.7824], ["O", 0.3739, 0.6858, 0.8162], ["O", 0.9575, 0.7371, 0.337], ["Zr", 0.3617, 0.9622, 0.1929], ["Zr", 0.8499, 0.5981, 0.2969], ["Zr", 0.3522, 0.6741, 0.2475], ["O", 0.2532, 0.08, 0.2678], ["O", 0.7822, 0.1012, 0.9342], ["O", 0.8665, 0.0845, 0.6753], ["O", 0.2445, 0.8272, 0.2476], ["O", 0.4732, 0.8227, 0.2623], ["Pr", 0.0712, 0.11, 0.1771], ["Zr", 0.8487, 0.312, 0.2949], ["Pr", 0.8304, 0.5507, 0.988], ["O", 0.4901, 0.0809, 0.2422], ["O", 0.7796, 0.4538, 0.2026], ["O", 0.7309, 0.3456, 0.9523], ["O", 0.4819, 0.2841, 0.7714], ["O", 0.7375, 0.0078, 0.4674], ["O", 0.1637, 0.8231, 0.9558], ["O", 0.6568, 0.2171, 0.6226], ["O", 0.6835, 0.7345, 0.9747], ["O", 0.9297, 0.5847, 0.794], ["O", 0.2223, 0.9723, 0.5362], ["Pr", 0.1319, 0.8025, 0.4535], ["Pr", 0.8216, 0.9029, 0.9437], ["Pr", 0.5699, 0.4269, 0.6494], ["Zr", 0.587, 0.7839, 0.1232], ["O", 0.3266, 0.4897, 0.6223], ["O", 0.3606, 0.3331, 0.9888], ["O", 0.867, 0.2152, 0.1433], ["O", 0.1814, 0.2822, 0.1162], ["O", 0.2156, 0.8537, 0.745], ["O", 0.5481, 0.3248, 0.1274], ["Pr", 0.6603, 0.1373, 0.1212], ["Pr", 0.0785, 0.0245, 0.6807], ["O", 0.9449, 0.8663, 0.7587], ["Pr", 0.3111, 0.2494, 0.6518], ["O", 0.9702, 0.92, 0.5178], ["Zr", 0.5416, 0.3349, 0.9433], ["Zr", 0.0445, 0.4352, 0.8006], ["O", 0.4364, 0.0906, 0.6034], ["O", 0.9448, 0.737, 0.9668], ["O", 0.3216, 0.7488, 0.5522], ["O", 0.0502, 0.1538, 0.9647]]}, "structure_after_r2scan": {"lattice_angstrom": [[11.372, 0.017, -0.188], [0.017, 11.236, -0.089], [-0.188, -0.089, 11.375]], "sites_fractional": [["Pr", 0.5629, 0.7334, 0.8044], ["Pr", 0.8305, 0.9008, 0.319], ["Pr", 0.1232, 0.4598, 0.2199], ["Zr", 0.3032, 0.9127, 0.8982], ["Zr", 0.2167, 0.2085, 0.9376], ["O", 0.9528, 0.4762, 0.3815], ["O", 0.4845, 0.367, 0.463], ["Pr", 0.5819, 0.0867, 0.7729], ["O", 0.2224, 0.606, 0.3678], ["O", 0.2826, 0.0516, 0.0372], ["O", 0.9257, 0.2861, 0.786], ["O", 0.354, 0.4495, 0.2616], ["O", 0.771, 0.4282, 0.6539], ["Pr", 0.5768, 0.125, 0.4435], ["O", 0.5396, 0.1527, 0.9545], ["O", 0.9612, 0.5843, 0.1545], ["O", 0.4712, 0.6146, 0.3885], ["O", 0.5338, 0.5092, 0.8684], ["Zr", 0.8301, 0.2557, 0.6331], ["O", 0.0322, 0.2762, 0.3004], ["Zr", 0.8158, 0.9241, 0.614], ["O", 0.0166, 0.4232, 0.6206], ["Pr", 0.8794, 0.5811, 0.5874], ["O", 0.2271, 0.354, 0.4486], ["Zr", 0.343, 0.4882, 0.4485], ["O", 0.2284, 0.6152, 0.1236], ["Zr", 0.2592, 0.6514, 0.6915], ["Zr", 0.0497, 0.7404, 0.8273], ["O", 0.5267, 0.8742, 0.51], ["O", 0.2557, 0.0812, 0.8066], ["O", 0.4824, 0.6235, 0.131], ["O", 0.0867, 0.6743, 0.6281], ["O", 0.7203, 0.5546, 0.4211], ["O", 0.8811, 0.2579, 0.4658], ["O", 0.1635, 0.578, 0.838], ["Zr", 0.057, 0.3188, 0.4807], ["Zr", 0.3796, 0.9192, 0.5988], ["O", 0.9617, 0.9429, 0.1707], ["O", 0.6986, 0.8978, 0.7586], ["O", 0.1119, 0.195, 0.5868], ["Zr", 0.6068, 0.7167, 0.4719], ["O", 0.594, 0.64, 0.6259], ["O", 0.1864, 0.3242, 0.806], ["O", 0.9809, 0.4102, 0.9708], ["Pr", 0.3666, 0.2574, 0.188], ["Pr", 0.0689, 0.7657, 0.1358], ["Zr", 0.8816, 0.2424, 0.9508], ["O", 0.6859, 0.2539, 0.3138], ["Pr", 0.341, 0.5498, 0.9681], ["O", 0.4364, 0.8686, 0.0315], ["O", 0.6977, 0.9314, 0.1324], ["Pr", 0.5806, 0.4583, 0.2819], ["O", 0.776, 0.7677, 0.5161], ["O", 0.7094, 0.7272, 0.261], ["O", 0.4431, 0.9174, 0.7717], ["O", 0.3656, 0.7021, 0.8334], ["O", 0.9632, 0.7405, 0.3324], ["Zr", 0.3592, 0.9645, 0.1923], ["Zr", 0.8493, 0.6026, 0.2973], ["Zr", 0.3521, 0.6754, 0.25], ["O", 0.2577, 0.0874, 0.266], ["O", 0.7745, 0.1009, 0.9312], ["O", 0.8714, 0.0836, 0.6761], ["O", 0.2434, 0.8297, 0.2537], ["O", 0.471, 0.8251, 0.2597], ["Pr", 0.0738, 0.1168, 0.1714], ["Zr", 0.848, 0.3167, 0.2911], ["Pr", 0.8285, 0.5492, 0.9889], ["O", 0.4933, 0.083, 0.2404], ["O", 0.7747, 0.4611, 0.1993], ["O", 0.7297, 0.3499, 0.9478], ["O", 0.4823, 0.2842, 0.7677], ["O", 0.7376, 0.0078, 0.4683], ["O", 0.1626, 0.8265, 0.9635], ["O", 0.6601, 0.2149, 0.623], ["O", 0.6814, 0.7306, 0.9783], ["O", 0.9276, 0.5852, 0.7954], ["O", 0.2233, 0.9646, 0.5356], ["Pr", 0.1318, 0.7934, 0.4586], ["Pr", 0.8143, 0.8986, 0.9437], ["Pr", 0.5727, 0.4264, 0.6522], ["Zr", 0.5857, 0.7867, 0.1267], ["O", 0.3376, 0.4933, 0.6312], ["O", 0.3587, 0.3351, 0.9818], ["O", 0.8647, 0.2159, 0.1418], ["O", 0.1802, 0.2894, 0.1077], ["O", 0.1977, 0.8404, 0.7495], ["O", 0.5493, 0.3294, 0.1212], ["Pr", 0.6598, 0.1389, 0.1185], ["Pr", 0.0797, 0.0177, 0.6803], ["O", 0.9408, 0.8655, 0.7623], ["Pr", 0.3063, 0.2535, 0.6449], ["O", 0.97, 0.915, 0.5214], ["Zr", 0.5402, 0.3376, 0.9384], ["Zr", 0.0402, 0.4336, 0.8036], ["O", 0.4374, 0.0952, 0.5933], ["O", 0.9431, 0.7389, 0.9703], ["O", 0.3254, 0.742, 0.5608], ["O", 0.0471, 0.1502, 0.9618]]}, "run_times": ["r²SCAN and HSE06 on the channel's crystal in our DFT code (8 atoms): 8 s on 16 vCPUs (Intel Xeon).", "melt, quench and vibrations of the glass with PET-MAD, 6 runs (99 atoms): 1,091 to 2,233 s each on 4 vCPUs (AMD EPYC, Intel Xeon).", "r²SCAN relaxation of the glass in our DFT code, 6 runs (99 atoms): 152 to 2,165 s each on 16 vCPUs (AMD EPYC, Intel Xeon).", "levels of the glass in our DFT code, once with HSE06 and twice with dielectric-dependent PBE0, 6 runs (99 atoms): 219 to 411 s each on 16 vCPUs (AMD EPYC, Intel Xeon).", "melt and quench of the insulator on the channel with PET-MAD, 10 runs (268 atoms): 625 to 1,461 s each on 16 vCPUs (AMD EPYC, Intel Xeon).", "r²SCAN relaxation of the stack in our DFT code, 10 runs (364 atoms): 320 to 1,356 s each on 16 vCPUs (AMD EPYC, Intel Xeon)."]}